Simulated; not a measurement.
{"material": "amorphous Si₇₅P₂₅ oxide", "nominal_atomic_percent": {"O": 68.0, "P": 8.0, "Si": 24.0}, "how_its_cells_were_made": "The learned potential PET-MAD-S 1.6 cooled 6 melts of about 100 atoms (starting temperature 4100 to 4500 K) at 91 to 99 K/ps, with its pressure corrected to DFT's, to 45% of their starting temperature, and then to 300 K in a few ps. VASP, in r²SCAN+rVV10 without spin, then relaxed each glass's atoms and volume at 0 K. Springs kept the hot anions from pairing. So fast a quench leaves more disorder than a real glass has, and the composition may really crystallise or unmix.", "cell": "Number 5 of 6. One cell's values scatter about the glass's.", "atoms_in_the_cell": {"O": 68, "P": 8, "Si": 24}, "structure": {"method": "A learned potential's quench, last relaxed in r²SCAN+rVV10 by our DFT code.", "cubic_cell_side_angstrom": 11.353, "positions_angstrom": {"O": [[6.05, 3.49, 10.47], [0.01, 0.95, 8.42], [11.22, 9.5, 7.23], [6.08, 9.19, 6.57], [3.08, 6.58, 4.41], [3.76, 10.42, 0.18], [10.68, 0.56, 6.06], [9.94, 5.12, 7.71], [6.33, 5.47, 0.82], [1.52, 8.07, 5.93], [4.36, 11.2, 6.51], [5.51, 0.09, 1.78], [4.37, 4.44, 3.54], [11.03, 8.65, 2.21], [1.92, 0.43, 5.64], [0.27, 10.65, 3.88], [10.97, 7.78, 10.26], [8.89, 6.25, 9.93], [8.5, 5.31, 4.44], [2.01, 8.75, 3.42], [1.44, 10.42, 1.47], [10.29, 2.28, 10.95], [10.77, 2.89, 6.9], [7.35, 10.74, 8.0], [10.92, 4.94, 5.46], [8.12, 3.55, 0.72], [6.39, 1.79, 8.36], [8.63, 8.2, 2.99], [7.24, 1.15, 3.49], [9.03, 1.32, 7.8], [1.43, 7.8, 8.35], [5.05, 1.11, 10.63], [6.17, 7.98, 0.32], [1.12, 4.68, 7.45], [9.69, 6.96, 1.02], [4.67, 1.68, 3.68], [8.4, 8.48, 7.37], [3.06, 2.84, 1.98], [6.34, 5.54, 5.74], [10.45, 3.9, 3.14], [5.65, 3.06, 1.66], [4.18, 6.6, 10.99], [6.43, 10.38, 10.96], [3.17, 4.36, 11.22], [8.66, 3.64, 9.49], [10.54, 6.49, 3.3], [3.69, 5.26, 8.88], [7.71, 1.47, 10.55], [0.81, 3.7, 0.86], [1.83, 6.26, 10.4], [9.3, 2.18, 4.46], [3.88, 8.94, 5.26], [6.83, 3.51, 4.13], [7.21, 1.07, 5.93], [2.61, 1.04, 8.14], [7.96, 3.46, 6.1], [4.6, 6.82, 2.24], [8.51, 8.72, 10.73], [5.6, 10.59, 4.26], [1.93, 8.84, 10.75], [10.96, 4.66, 10.09], [2.38, 5.4, 2.16], [1.32, 2.62, 9.89], [6.46, 8.68, 9.01], [1.56, 0.05, 10.38], [0.34, 1.94, 4.11], [2.36, 9.88, 7.47], [10.15, 1.57, 2.11]], "P": [[10.45, 1.43, 7.3], [1.17, 8.86, 7.24], [7.18, 9.19, 7.69], [10.34, 2.33, 3.33], [7.3, 4.57, 5.23], [3.27, 5.58, 10.22], [11.14, 4.49, 6.92], [9.84, 7.64, 2.44]], "Si": [[5.78, 0.53, 3.3], [7.43, 0.92, 7.49], [5.03, 9.99, 5.63], [6.9, 8.91, 10.59], [0.84, 9.64, 2.75], [1.18, 7.67, 9.95], [2.82, 11.35, 6.93], [5.32, 6.72, 0.79], [2.17, 10.29, 0.03], [6.53, 3.91, 0.62], [6.25, 1.96, 9.96], [1.45, 1.17, 9.25], [10.05, 5.16, 4.1], [5.18, 11.17, 0.25], [9.5, 7.46, 10.81], [2.33, 4.07, 1.24], [4.49, 3.01, 2.78], [3.64, 5.82, 3.11], [2.65, 8.08, 4.75], [0.17, 3.31, 10.8], [7.66, 2.16, 4.75], [9.58, 4.94, 9.3], [8.73, 2.69, 10.84], [0.51, 0.52, 4.88]]}}, "density": {"method": "The volume that VASP's r²SCAN+rVV10 gave after the learned potential's quench.", "known_error": "It was 4% from the measured density (root mean square) in 45 oxide glasses and dense films.", "g_per_cm3": 2.28}, "thermal_conductivity": {"method": "Calculated by the harmonic theory of Allen and Feldman, in r²SCAN+rVV10 without spin, by our plane-wave PAW DFT code. That relaxed the cell's atoms again at its volume, to 0.003 eV/Å, and found its force constants by perturbation theory, at 500 eV and Γ. They were interpolated to 4×4×4 wavevectors, with the long-ranged forces of the Born charges. A mode's diffusivity sums its couplings to the others by the heat flux, and we gave that sum's delta function a Gaussian's standard deviation of 1.5 meV, which is four spacings of the lower half of the modes. The modes have Bose–Einstein statistics, and the structure is frozen at every temperature. Anharmonicity, the long free paths of sound waves, any electrons' heat and a film's interfaces are left out.", "known_error": "It usually reads low, and it failed its check on films. For about 55 bulk oxide glasses at room temperature, it gave a median 0.8 of the measured value, and 0.65 to 1.1 for eight in ten. About a quarter of those were measured as diffusivities, which we multiplied by our own heat capacities. For 19 oxide and nitride films the median was 0.8 too, but that range was 0.5 to 1.6, and it predicted the changes between one laboratory's films no better than assuming none. In–Zn and In–Ga–Zn oxides read 0.45 to 0.75, and no oxide of Hf or Zr could be checked. Other temperatures are nearly unchecked, and the cold values can be much lower still, as Si₃N₄'s was at 100 K.", "at_300_k_w_per_m_k": 0.778, "along_x_y_and_z_at_300_k_w_per_m_k": [0.722, 0.743, 0.868], "by_temperature_w_per_m_k": {"100 K": 0.395, "150 K": 0.542, "200 K": 0.645, "250 K": 0.721, "300 K": 0.778, "400 K": 0.857, "500 K": 0.908, "600 K": 0.942}}, "dielectric_response": {"method": "Perturbation theory in r²SCAN+rVV10 by our DFT code, on a shifted 2×2×2 mesh, with the ions' part from the harmonic modes at Γ. One soft mode can dominate that part in a cell.", "known_error": "These weren't themselves checked against measurements. In 356 oxide cells both constants were a median 2% above those of a method in VASP, whose static constant erred by about 25% against measured oxides. That one was 1.6 to 1.8 times too high for five of nine films with much La or Zr, and only 0.4 to 0.6 of the four highest measured constants, those of Nb₂O₅, SrTa₂O₆, LaLuO₃ and a bismuth borate.", "electronic_dielectric_constant": 2.17, "static_dielectric_constant": 4.05, "mean_born_charges_e": {"O": -1.55, "P": 3.34, "Si": 3.27}}, "run_times": ["r²SCAN+rVV10 relaxation, perturbation theory with a field and Allen–Feldman sums in our DFT code (100 atoms): 354 s on 16 vCPUs (AMD EPYC)."]}